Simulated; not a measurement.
{"formula": "Li8NpTe6", "space_group": "R-3", "property": "magnetic ordering temperature, exchange couplings and magnons", "method": {"name": "r²SCAN+rVV10 fit to collinear orders' energies, with a classical Monte Carlo", "program": "The DFT code and UppASD 6.0.2", "known_error": "Our tests had too few crystals with such spins to give its error."}, "notes": ["The couplings are from the energies of collinear orders, with the relaxed crystal held. 6 runs were made, in cells of up to 30 atoms. The k-meshes have 16 to 18 points.", "The Curie–Weiss temperature is much rougher than an ordering temperature, and can have the wrong sign where couplings compete.", "With the same couplings, quantum spins S would have mean-field and Curie–Weiss temperatures (S + 1)/S times as large as these classical ones.", "The remaining notes are on the crystal's structure and ground state.", "A partly filled 5f shell has several states in r²SCAN, and a calculation can end in one that is up to 0.1 eV per atom above the lowest, with another gap and another ranking of the magnetic orders.", "The ground state's moments on neptunium are the spins alone, without the orbital moments that spin–orbit coupling brings. The real moments on neptunium, and their order, may be quite different, or they may vanish.", "With moments on an open 5f shell, the gap in r²SCAN+rVV10 was typically one to two thirds of HSE06's in our tests, both without spin–orbit coupling, which may narrow them.", "With spin–orbit coupling a gap in r²SCAN+rVV10 is usually too narrow, so it needn't be nearer the real one than the gap without.", "r²SCAN+rVV10 can choose the wrong magnetic order, or give one to a crystal that really has none."], "caution": "Some of these results are doubtful; see the notes after them.", "values": {"neel_temperature_K": null}, "structure": {"cell": {"a": 7.734, "c": 21.604}, "sites": [["Li", "6c", 0, 0, 0.3343], ["Li", "18f", 0.0043, 0.3277, 0.2096], ["Np", "3a", 0, 0, 0], ["Te", "18f", 0.0041, 0.3288, 0.0794]], "relaxed_in": "r²SCAN+rVV10", "starting_structure": "a calculated one from the Alexandria database"}, "ground_state": {"method": "r²SCAN+rVV10", "program": "dft", "energy_above_hull_meV_per_atom": 43, "magnetic_order": "antiferromagnetic"}, "notes_on_the_results": {"notes": ["Because of the f moments of Np, none of the figures below is given as a value.", "They are fitted to E = −Σ J e·e over pairs of unit vectors, so a positive J favours parallel spins. There are 2 couplings, out to 8.5 Å, which take in those of longer bonds. The fit misses the energies by 0.13 meV per spin, where those energies span 4.3 meV per spin. So large a misfit could hide weak couplings that matter, so the results are rough. The spins are Np 3.0 μB, by the orders' net moments. Spin–orbit coupling is left out, and the functional describes the f moments of Np badly, so what follows may be far from the truth.", "The chief couplings in meV, each with the first atom's number of such neighbours and how their spins lie: Np–Np −0.58 (6 at 7.73 Å, 67% opposed), −0.50 (6 at 8.47 Å, 67% opposed).", "All of one atom's couplings add up to: Np +2.16 meV. In such a sum each counts as positive where it favours this order. In the model, parallel spins lie 4.3 meV per spin above this order, with the structure held.", "Cooled in UppASD, the model ends in a spiral or canted state, under 0.01 meV per spin below this order. That gain is only 0.4% of the cooled state's energy. In that state the Np–Np pairs at 7.73 Å that are parallel in this order have a mean cosine of +0.77, and the Np–Np pairs at 7.73 Å that are opposed in this order have a mean cosine of −0.94. That is so near to this order that it counts as the same.", "In a classical Monte Carlo (UppASD) it orders at 2.9 K, against 8.4 K in mean field. Many other orders have almost the same energy, and the order in which the simulated sample began may only be frozen in, so the Monte Carlo's figure is an upper bound. The Curie–Weiss temperature is −25 K for these classical spins.", "Magnons, by UppASD's linear spin-wave theory without anisotropy: their band is 2.9 meV wide, and long waves travel at 2.5 km/s in the fastest direction. The long waves' speed in the slowest direction couldn't be settled. But the long waves depend too much on distant couplings for that to be given as a value.", "The remaining notes are on the crystal's structure and ground state.", "The ground state's band edges weren't searched for again with spin–orbit coupling, so its gap with that may be too wide."]}, "run_times": {"this_property": ["r²SCAN+rVV10 single point, 6 runs (30 atoms, spin-polarised): from 52 s (16 k-points) to 98 s (18 k-points) on 16 vCPUs (Intel Xeon), summing to 7.8 min.", "UppASD, classical Heisenberg Monte Carlo temperature scan with the model's ground state and spin waves (2 spins and 12 couplings per cell, supercells of some thousands of spins): 45 s on 16 vCPUs (AMD EPYC).", "Together these used 2.3 vCPU-hours."]}}